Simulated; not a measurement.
{"defect": "Sn in place of Zn", "place": "3.7 Å into the amorphous InGaZn₄O₇ from interface 2, amorphous InGaZn₄O₇ over amorphous Al₂O₃", "stack": "amorphous Al₂O₃ on amorphous InGaZn₄O₇", "series": ["Sn on the Zn site of amorphous InGaZn₄O₇ in a stack of amorphous Al₂O₃ on amorphous InGaZn₄O₇, by its depth at interface 2, amorphous InGaZn₄O₇ over amorphous Al₂O₃"], "model": "The clean cell has 273 atoms and is 11.0 × 11.0 Å in the plane. It repeats 14 Å of amorphous InGaZn₄O₇ and 11 Å of amorphous Al₂O₃, with no vacuum. The periodic stack has 14 Å of amorphous InGaZn₄O₇ and 11 Å of amorphous Al₂O₃, with two abrupt interfaces and no hydrogen. Both glasses were melted and quenched together, with walls to keep their cations from mixing, on the learned potential NEP89, and then annealed on the learned potential PET-MAD, while a restraint kept the layers from polarising along the normal. This one was chosen from 10 that r²SCAN relaxed, by their energies, gaps, built-in fields and odd coordinations. r²SCAN aged it by keeping whichever of 490 local disturbances lowered it, and relaxed its atoms and its period at a fixed area. The disorder of so small a cell leaves a built-in field of about 0.6 V/nm in the amorphous Al₂O₃, in r²SCAN. It is one model of many possible local structures.", "method": "Plane-wave PAW DFT in our DFT code, with waves that fade out about a cutoff of 510 eV and end at 561, the one k-point (¼, ¼, ¼) and 0.01 eV of Gaussian smearing. The meta-GGA r²SCAN and the screened hybrid HSE06 each relaxed all the atoms, at a fixed lattice. The learned potential PET-MAD, which knows no charge, relaxed 44 starts near this site and proposed 8 forms. Rough neutral single points, and then the relaxed states' orbitals, suggested which charges could be stable with the Fermi level between about -0.2 and 2.7 eV on HSE06's scale below. No charge past ±4 was tried, nor past ±2 in a cell that differs from the clean one only by an O atom or an added H. r²SCAN relaxed the likeliest forms, and some that were built by rule, with the charge +2, +1 or 0. In each charge that it held, it also relaxed any new form among the lowest two that another learned potential found from those forms and 32 or more distortions. That search had two rounds, whose starts and forms are counted together, repeats included. The second had more and other distortions, and handed up to twice as many forms to r²SCAN. HSE06 relaxed the lowest of them and further starts, with the charge +2 or +1. Each charge's lowest state was then solved again, in every functional, with a free spin and a search for lower electronic states. A charge counts only if it stays at the defect. Its periodic images are removed by this study's own solution of Komsa and Pasquarello's model, with a Gaussian charge and a fitted dipole between layers of calculated permittivity, lined up at the far atoms. As a check, HSE06 relaxed each state again in a cell of twice the area, without that search. A layer's band edges are calculated apart, in the same functional on a k-mesh, and lined up by the potential at its inner atoms. They are the bulk material's, and lack a thin layer's confinement, though a monolayer's are those of the lone sheet. A crystal's have r²SCAN's shift from spin–orbit coupling, which nothing else has, and a glass's lie in the tails of its bands. No energy has vibrations or temperature.", "known_errors": "Against 10 measured levels of dangling bonds at Si and SiC under SiO₂, HSE06 was 0.58 eV off on average (28% of the gap). That failed our check, as it did no better between like cases than predicting no change. On Si its +1/0 levels were on average 0.31 eV too low (28%), and its 0/−1 levels 0.13 eV too high (12%). On SiC those of a C adatom over a second-layer C, which may not be the measured centre, were 2.01 eV too high (62%). Against 46 measured levels of main-group defects in bulk crystals, placed in the middle of such stacks' channels, HSE06 gave a value for 43, and was 0.13 eV off on average (7% of the gap). That missed our marks, but beat predicting no change between like cases. Against 24 measured levels of transition metals placed likewise, HSE06 was 0.18 eV off on average (13% of the gap). That passed our check. Against 9 measured levels in insulators, which are less surely assigned, HSE06 gave a value for 7, and was 0.54 eV off on average (8% of the insulator's calculated gap), mostly too low. That missed our marks, but beat predicting no change between like cases. Against 36 measured valence offsets at insulators, HSE06 was 0.73 eV off on average (36% of their size), mostly too low. That missed our marks, but beat predicting no change between like cases. HSE06's isotropic hyperfine couplings were a median of 22% from 9 measured ones. That missed our marks, but beat predicting no change between like cases. A 4×4 k-mesh moved r²SCAN's formation energies of seven defects by up to 0.03 eV (about 1%) in a stack on Si that is 12 Å wide, and a Si vacancy's by 0.18 eV (about 5%) in one of 11 Å. The search for forms had one round unless the method says two, and it can miss a lower one, above all in a glass. After one round, a harder search put some charge over 0.1 eV lower in r²SCAN in 18 of 70 random defects, by 0.55 eV on average (19% of those formation energies) and up to 1.3. After two, a third round did so in 8 of 50 others, by 0.47 eV on average (23% of those formation energies) and up to 1.0. A state with fewer than two unpaired electrons had our DFT code's light search for lower electronic states, and its standard one lowered none of 180 such states. In 139 defects, VASP's r²SCAN levels on the same structures differed by 0.02 eV on average (0.8% of the first layer's HSE06 gap).", "notes": ["In charge +2 the atoms ended in different forms in HSE06 and r²SCAN, so part of their difference is one of structure.", "None of the other charges that were tried gave HSE06 a deep level in that range. This cell can't show a shallow level."], "conventions": "Edges, levels and orbitals count from each functional's own valence edge of amorphous InGaZn₄O₇, where that layer comes nearest to the defect. A formation energy has the Fermi level there, and exchanges atoms with grey Sn and hcp Zn. A solid element has its r²SCAN structure, a dense k-mesh, and no spin unless it's Cr, Mn, Fe, Co or Ni. A hybrid's energy for a metal is a doubtful zero, as the program often warned there of an unstable state, and its search lowered Co and Ni by 0.1 to 0.3 eV an atom. Atoms keep their numbers in the clean stack. The near atoms' places count from the defect's centre, with z across the layers. Each is at its periodic image nearest that, so a bond may cross the cell's edge. An IAO charge is an atom's charge in our DFT code's intrinsic atomic orbitals.", "the_site_in_the_clean_stack_in_HSE06": {"atoms": [{"atom": "Zn32", "bonds_angstrom": ["O 1.974", "O 2.006", "O 2.039", "O 2.108", "O 2.175"], "iao_charge": 1.5}]}, "band_edges_eV": {"HSE06": {"amorphous InGaZn₄O₇": {"valence": 0.0, "conduction": 2.47}, "amorphous Al₂O₃": {"valence": -0.21, "conduction": 5.23}}, "HISS": {"amorphous InGaZn₄O₇": {"valence": 0.0, "conduction": 3.4}, "amorphous Al₂O₃": {"valence": -0.3, "conduction": 6.2}}, "TASK": {"amorphous InGaZn₄O₇": {"valence": 0.0, "conduction": 2.25}, "amorphous Al₂O₃": {"valence": -0.39, "conduction": 5.73}}, "r²SCAN": {"amorphous InGaZn₄O₇": {"valence": 0.0, "conduction": 1.32}, "amorphous Al₂O₃": {"valence": -0.24, "conduction": 4.14}}}, "lowest held charges as the Fermi level rises through the gap of amorphous InGaZn₄O₇": {"HSE06": ["+2"], "HISS": ["+2"], "TASK": ["+2"], "r²SCAN": ["+2"]}, "charge_states": [{"charge": "+2", "formation_energy_eV": {"HSE06": -4.31, "HISS": -5.52, "r²SCAN": -2.49}, "in_HSE06": {"net_spin_moment_mu_B": 0, "atoms": [{"atom": "Sn274", "bonds_angstrom": {"O260": 1.983, "O92": 1.984, "O72": 2.0, "O69": 2.009, "O271": 2.016}, "iao_charge": 1.73}, {"atom": "Ga6", "bonds_angstrom": {"O200": 1.795, "O92": 1.817, "O110": 1.873, "O75": 1.88}, "bond_angles_degrees": [94.2, 95.7, 109.1, 112.5, 119.1, 124.9], "iao_charge": 0.97, "iao_charge_in_the_clean_stack": 0.96}, {"atom": "O260", "bonds_angstrom": {"Zn33": 1.966, "Sn274": 1.983, "In17": 2.06}, "bond_angles_degrees": [104.0, 116.5, 137.4], "iao_charge": -1.01, "iao_charge_in_the_clean_stack": -1.04}, {"atom": "In16", "bonds_angstrom": {"O86": 2.039, "O83": 2.075, "O99": 2.123, "O97": 2.214, "O71": 2.422}, "iao_charge": 1.18, "iao_charge_in_the_clean_stack": 1.14}, {"atom": "O271", "bonds_angstrom": {"Sn274": 2.016, "In13": 2.16, "In19": 2.19}, "bond_angles_degrees": [97.4, 120.2, 139.0], "iao_charge": -0.87, "iao_charge_in_the_clean_stack": -0.96}, {"atom": "Zn41", "bonds_angstrom": {"O125": 1.908, "O88": 1.975, "O140": 2.023, "O208": 2.043}, "bond_angles_degrees": [77.9, 85.0, 107.5, 112.4, 122.3, 152.9], "iao_charge": 1.48, "iao_charge_in_the_clean_stack": 1.48}, {"atom": "O98", "bonds_angstrom": {"Zn42": 1.972, "Zn46": 2.009, "In13": 2.148, "Zn65": 2.169}, "bond_angles_degrees": [86.7, 94.7, 94.8, 108.9, 112.2, 147.6], "iao_charge": -1.22, "iao_charge_in_the_clean_stack": -1.22}, {"atom": "Zn42", "bonds_angstrom": {"O98": 1.972, "O110": 2.026, "O125": 2.048, "O224": 2.138}, "bond_angles_degrees": [90.8, 95.5, 99.9, 111.3, 120.4, 135.6], "iao_charge": 1.49, "iao_charge_in_the_clean_stack": 1.49}], "new_bonds_angstrom": {"Zn54–O111": 2.24, "Zn65–O98": 2.17, "O69–Sn274": 2.01, "O72–Sn274": 2.0, "O92–Sn274": 1.98, "O260–Sn274": 1.98, "O271–Sn274": 2.02}, "broken_bonds_angstrom": {"Ga6–O260": 2.99, "In16–O271": 3.12, "Zn41–O98": 2.89, "Zn42–O92": 2.57, "Zn43–O89": 2.7, "Zn54–O85": 3.26}, "largest_move_of_a_host_atom_angstrom": {"within 5 Å": 0.71, "beyond": 0.74}, "included_correction_for_periodic_images_eV": 0.16, "near_atoms_angstrom": {"Sn274": [0.0, 0.0, 0.0], "O260": [0.2, -1.91, -0.48], "O92": [1.43, -0.21, 1.35], "O72": [-1.96, -0.32, 0.24], "O69": [0.64, 0.8, -1.73], "O271": [-0.29, 1.93, 0.5], "Zn30": [-2.06, -0.27, 2.19], "O136": [-0.83, -1.74, 2.42], "Zn33": [-0.91, -2.85, 0.85], "In19": [-0.49, 2.72, -1.53], "Ga6": [2.74, -1.43, 1.02], "O212": [-2.23, 1.32, -2.02], "Zn65": [0.59, -0.43, 3.26], "Ga7": [-3.27, 0.53, -0.71], "Ga1": [0.51, -0.06, -3.37], "O76": [-0.98, 0.97, 3.22], "In13": [0.23, 2.63, 2.48], "In17": [1.49, -3.08, -1.58], "O75": [3.21, -2.06, -0.69], "O98": [1.74, 1.41, 3.4], "Zn42": [3.35, 1.24, 2.27], "O110": [4.16, -0.21, 1.11], "O200": [2.7, -2.81, 2.17], "O97": [-1.44, 4.25, -0.4], "O83": [-4.1, 2.0, 0.07], "In16": [-2.96, 3.46, 1.0], "O86": [-1.53, 4.04, 2.34], "O224": [3.98, 2.87, 1.04], "Zn46": [0.95, 1.96, 5.16], "O125": [4.53, 1.06, 3.94], "O71": [-4.36, 3.09, 2.94], "O99": [-4.38, 5.02, 0.74], "Zn41": [3.83, 2.36, 5.15], "O140": [2.47, 1.56, 6.43], "O88": [2.72, 3.93, 5.6], "O208": [5.39, 3.5, 5.8]}}, "change of HSE06's formation energy in a cell of twice the area, eV": -0.03, "higher_forms_without_the_electronic_search": {"HSE06": [{"eV_higher": 0.11, "net_spin_moment_mu_B": 0, "new_bonds_angstrom": {"O69–Sn274": 2.0, "O72–Sn274": 1.99, "O92–Sn274": 2.01, "O260–Sn274": 2.01, "O271–Sn274": 2.0}, "broken_bonds_angstrom": {"Ga6–O260": 2.59, "In16–O271": 3.22, "Zn42–O92": 2.48, "Zn43–O89": 2.73}}]}}], "charges_tried_and_not_held": {"HSE06": {"+1": "an electron lay in the stack's own empty states, wholly or in part"}, "r²SCAN": {"+1": "an electron lay in the stack's own empty states, wholly or in part", "0": "an electron lay in the stack's own empty states, wholly or in part"}}, "agreement_of_the_functionals": {"formation_energies_of_one_sign": "1 of 1"}, "run_times": ["r²SCAN relaxation in our DFT code (273 atoms): 41 s on 16 vCPUs (AMD EPYC).", "search of the defect's forms with the learned potential PET-MAD, 2 runs (273 atoms): 241 to 266 s each on 16 vCPUs (AMD EPYC, Intel Xeon).", "r²SCAN single point with a search for lower states in our DFT code (273 atoms): 156 s on 16 vCPUs (AMD EPYC).", "r²SCAN rough single points on the proposed forms in our DFT code, 2 runs (273 atoms): 152 to 161 s each on 16 vCPUs (AMD EPYC 9755).", "r²SCAN relaxation in our DFT code, 8 runs (273 atoms): 12 to 22 s each on one H100.", "relaxations with a learned potential, and not DFT, 2 runs (273 atoms): 5 to 14 s each on one shared H100.", "r²SCAN single point with a search for lower states in our DFT code (273 atoms): 13 s on one H100.", "HSE06 relaxation in our DFT code (273 atoms): 400 s on 16 vCPUs (AMD EPYC).", "HSE06 single point with a search for lower states in our DFT code (273 atoms): 607 s on 32 vCPUs (AMD EPYC).", "HSE06 relaxation in our DFT code, 4 runs (273 to 546 atoms): 21 to 50 s each on one H100.", "HSE06 single point with a search for lower states in our DFT code (273 atoms): 39 s on one H100.", "HISS single point with a search for lower states in our DFT code (273 atoms): 67 s on one H100.", "HISS single point with a search for lower states in our DFT code (273 atoms): 625 s on 32 vCPUs (AMD EPYC).", "TASK single point with a search for lower states in our DFT code (273 atoms): 13 s on one H100.", "TASK single point with a search for lower states in our DFT code (273 atoms): 135 s on 16 vCPUs (AMD EPYC).", "HSE06 relaxation in our DFT code (546 atoms): 30 s on one H200."]}